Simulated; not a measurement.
{"formula": "SrCaNF", "space_group": "R3m", "property": "point defect", "of": {"defect": "Co on Ca's site"}, "method": {"name": "DD-RSH-CAM supercell at one k-point, with the atoms held where r²SCAN left them after a search in PBEsol, and corrected for its size", "program": "VASP 6.6.1, with our DFT code for the band gap and the permittivities, and pydefect 0.10.1 for the correction", "known_error": "Only four levels of V to Ni in semiconductors were checked, which were 0.5 eV from measured ones on average and up to 1.2."}, "notes": ["Charges from +3 to −3 were calculated, in a supercell of 48 atoms whose images lie 9.6 Å apart. There, at one mean-value k-point, away from Γ, VASP relaxed 39 defect structures with PBEsol, and then, with r²SCAN, the best at each charge that the defect held. A relaxation stops, often at its first step in the second functional, once it is predicted to gain under 4 meV more in the first or 8 meV in the second, and that gain is counted. One that runs out of steps may have up to 50 meV left. The size correction (after Kumagai and Oba) uses a static permittivity of 12 to 22 by axis.", "Only the nearest neighbours are listed, so longer bonds may be left out.", "The remaining notes are on the crystal's structure and ground state.", "The gap in r²SCAN is typically 20 to 30% too narrow, by our tests."], "caution": "Some of these results are doubtful; see the notes after them.", "structure": {"cell": {"a": 3.644, "c": 17.791}, "sites": [["Sr", "3a", 0, 0, 0], ["Ca", "3a", 0, 0, 0.4805], ["N", "3a", 0, 0, 0.7462], ["F", "3a", 0, 0, 0.2378]], "relaxed_in": "r²SCAN", "starting_structure": "a calculated one from the Open Quantum Materials Database"}, "values": {"host_band_gap_eV": 3.71, "stable_charges": [2, 1, 0, -1, -2], "transition_levels": [{"charges": "+2/+1", "above_valence_band_eV": 0.21, "below_conduction_band_eV": 3.5}, {"charges": "+1/0", "above_valence_band_eV": 1.63, "below_conduction_band_eV": 2.09}, {"charges": "0/-1", "above_valence_band_eV": 3.47, "below_conduction_band_eV": 0.25}, {"charges": "-1/-2", "above_valence_band_eV": 3.69, "below_conduction_band_eV": 0.03}]}, "ground_state": {"method": "r²SCAN", "program": "our DFT code", "energy_above_hull_meV_per_atom": 21, "magnetic_order": "none"}, "notes_on_the_results": {"notes": ["VASP then ran DD-RSH-CAM on seven of the defect's structures and on the perfect cell, with the atoms held. Those are the states that were stable in r²SCAN or might become so, with any other spin that lay lowest in PBEsol but that neither of the two could hold, and the hybrid hasn't tested any other charge. The valence-band top is the perfect cell's highest level, moved by r²SCAN's step from its k-point to the true top, and the gap of 3.7 eV is DD-RSH-CAM's by our DFT code. DD-RSH-CAM's share of exact exchange falls from 100% at short range to 24% at long range, which is the inverse of the crystal's electronic permittivity, and is half way between at 0.4 Å.", "As the Fermi level rises through the gap, the defect's charge goes from +2 to +1, then 0, then −1, then −2. (+2/+1) lies 0.21 eV above the valence-band top and 3.50 eV below the conduction-band bottom. (+1/0) lies 1.63 eV above the valence-band top and 2.09 eV below the conduction-band bottom. (0/−1) lies 3.47 eV above the valence-band top and 0.25 eV below the conduction-band bottom. (−1/−2) lies 3.69 eV above the valence-band top and 0.03 eV below the conduction-band bottom.", "Counting from the valence-band top, the study from r²SCAN's energies, in HSE06's gap of 2.9 eV, has (+3/+2) at 0.41 eV; (+2/+1) at 0.71 eV; (+1/0) at 1.68 eV; (0/−1) at 2.28 eV. That puts (+3/+2) 2.44 eV, (+2/+1) 2.14 eV, (+1/0) 1.17 eV and (0/−1) 0.57 eV below HSE06's conduction-band bottom.", "At a charge of +1, with four unpaired electrons and 83% of the atoms' spin on one Co, it has 3 N at 1.89 Å, where Ca had 3 N at 2.42 Å and 3 F at 2.65 Å (of which 3 F are now 3.43 Å away), and lies 0.8 Å off the site. At a charge of 0, with three unpaired electrons and 95% of the atoms' spin on one Co, it has 3 N at 1.95 to 2.06 Å, where Ca had 3 N at 2.42 Å and 3 F at 2.65 Å (of which 3 F are now 3.43 to 3.49 Å away), and lies 0.8 Å off the site. At a charge of +2, with three unpaired electrons and 91% of the atoms' spin on one Co, it has 3 N at 1.80 Å, where Ca had 3 N at 2.42 Å and 3 F at 2.65 Å (of which 3 F are now 3.43 to 3.48 Å away), and lies 0.8 Å off the site. At a charge of −1, with two unpaired electrons and 95% of the atoms' spin on one Co, it has 3 N at 2.09 Å, where Ca had 3 N at 2.42 Å and 3 F at 2.65 Å (of which 3 F are now 3.45 Å away), and lies 0.8 Å off the site. At a charge of −2, with three unpaired electrons and 90% of the atoms' spin on one Co, it has 3 N at 2.02 to 2.13 Å, where Ca had 3 N at 2.42 Å and 3 F at 2.65 Å (of which 3 F are now 3.47 Å away), and lies 0.8 Å off the site.", "At a charge of −2, DD-RSH-CAM leaves a force of 1.6 eV/Å, net of any in the perfect cell, on an atom, so that state might gain up to some tenths of an eV by relaxing.", "Where Co has a partly filled d or f shell, its levels are less sure, since its structures and spins come from semilocal functionals, and a hybrid too can misplace such a shell. That near the valence-band top, and at so high a charge, (+2/+1) may not lie in the gap at all, given the error of the correction for the cell's size. That near the conduction-band bottom, and at so high a charge, (−1/−2) may not lie in the gap at all, given the error of the correction for the cell's size.", "The charge −1 is stable by only 0.11 eV, which is within this method's error, so it may not be stable at all. In our tests on seven alkali halides, DD-RSH-CAM's gap was within 0.45 eV of the measured one in five, and 0.8 and 1.3 eV too wide in the two fluorides. So this gap may be too wide, and levels may lie nearer one edge or both than is given."]}, "run_times": {"this_property": ["Our DFT code, r²SCAN DFPT permittivity and Born charges with their ground state (4 atoms, 242 k-points, further k-points of its own for the field's response): 25 s on 4 vCPUs (Intel Xeon).", "Our DFT code, RPA@r²SCAN dielectric matrix at one q-point with its ground state (4 atoms, 16 k-points, 612 empty bands, 150 eV screening cutoff): 19 s on 4 vCPUs (Intel Xeon).", "Our DFT code, DD-RSH-CAM single point (4 atoms, 196 k-points): 19 s on 16 vCPUs (Intel Xeon).", "Our DFT code, DD-RSH-CAM's screened stand-in single point with band energies (4 atoms, 196 k-points, bands at 2 k-points): 31 s on 16 vCPUs (Intel Xeon).", "Our DFT code, r²SCAN single point (4 atoms, 196 k-points): 6 s on 4 vCPUs (Intel Xeon).", "Our DFT code, HSE06 single point with band energies (4 atoms, 196 k-points, bands at 2 k-points): 16 s on 16 vCPUs (AMD EPYC).", "Our DFT code, r²SCAN single point with band energies (4 atoms, 256 k-points, bands at 4 k-points): 6 s on 4 vCPUs (Intel Xeon).", "Our DFT code, r²SCAN DFPT Γ-point phonons, permittivity and Born charges with their ground state (4 atoms, 242 k-points, further k-points of its own for the field's response): 27 s on 4 vCPUs (Intel Xeon).", "pydefect, finite-size charge corrections, 52 runs: 1 to 3 s each on 4 vCPUs, summing to 1.7 min.", "Its runs, timed or not, include those on the perfect crystal, and the semilocal search for the defect's structures."]}}